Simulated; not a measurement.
{"step": "SiH3I* → SiH3* + I*", "face": "CoSi₂(110)", "about": "Part of a network of reactions for the thermal atomic layer deposition of CoSi2 on itself. The slab was cut from the crystal at rev-vdW-DF2's lattice (a = 5.349 Å), and is 7.6 Å thick, with its lowest 60% of atoms held and Co and Si outermost. In rev-vdW-DF2 its surface energy is 16% above that of the lowest face that was tried, (111), at chemical potentials midway between those of the film's equilibria with its two neighbouring solids. In rev-vdW-DF2's tests of this slab with Cl, CO and an adatom, a finer k-mesh than the energies' moved an energy of adsorption by up to 0.03 eV (1.8%), a wider cell (where the site was the same) by 0.02 eV (1.3%), and more held layers by 0.03 eV (1.8%), where the percentages are of those energies' mean size.", "method": "Plane-wave PAW DFT in our DFT code. rev-vdW-DF2 made the structures and vibrations, from starts that learned potentials proposed, and r²SCAN+rVV10, optB88-vdW and RPBE are single points on those structures. optB88-vdW is close kin to rev-vdW-DF2, so their agreement shows little, and RPBE has no dispersion, so it binds large fragments too weakly. A star marks what is adsorbed. Each fragment is alone in its cell on a clean face, where a film that grows is crowded and rough. Energies are electronic, with no zero-point energy unless they say so. The slab is Co30Si60, with its lowest 54 atoms held, in a cell of 1.21 nm² by 25 Å, with a dipole correction. Its k-mesh is 2×2 shifted for structures and 3×3 shifted for energies, which are extrapolated from a Gaussian smearing of 0.2 eV. Each energy had a search for lower electronic states. rev-vdW-DF2's also tested for a magnet, and the other methods have spin only where it found one. Wavenumbers are with the slab held still, so by the reduced mass the stretch of a bond to one of its atoms is too low, by up to about half where that atom is much the lighter. Reactants and products are each at their lowest found, and apart, from runs that aren't among those timed here. For a metal complex that any cycle doses, a whole silane, H2, O2, O3 and N2O, that is only among the forms in which it lands from the gas. Free molecules and solids were relaxed in rev-vdW-DF2 too, in cells and meshes of their own, and each method has one cutoff for them and the slab. Atoms count as bonded within 1.22 times the sum of their covalent radii plus 0.1 Å, and hollows of different stacking aren't told apart.", "search": "The learned potential PET-MAD began 18 scans and 40 guesses with the bonds half made, and refined the lowest, which it also tried at 24 other places. Another learned potential climbed from 32 copies of the lowest tops. A second search began from a low pose of SiH3I* that DFT had relaxed. DFT tried 3 of the lowest paths, and a lower one may exist. Moves between sites and conformers are taken to be faster than the step. One calculator jumped between all these structures, which is the likely cause of any warning on its trajectory's energy.", "known_errors": ["Against 15 barriers of small molecules on Ru, Rh, Ir and NiAl, derived from measurements (three are those of functionals that match molecular beams, one of them RPBE), the mean absolute error was 0.41 eV (46% of the mean size) in rev-vdW-DF2, 0.50 (55%) in r²SCAN+rVV10, 0.35 (39%) in optB88-vdW and 0.16 (18%) in RPBE. On average rev-vdW-DF2 put the 7 from the gas 0.56 eV (77%) too low, the 5 splittings on the surface 0.29 eV (31%) too low and the 3 recombinations 0.28 eV (22%) too high. In rev-vdW-DF2, 29 differences between them of over 0.2 eV (0.87 on average) were 58% off, and 86% had the right sign. So rev-vdW-DF2 missed our pass mark (0.2 eV and 25%, with differences under 50% off and 85% right in sign). RPBE met it. Trends between faces are barely tested. No measured case had a halogen, a precursor or a large ligand, or was on Mo or a silicide.", "A random 162 steps were searched again on PET-MAD alone, about three times as hard and from another seed. In rev-vdW-DF2 its top was over 0.1 eV lower (about 14% of a typical barrier) in 24, and that much higher in 11. Only 10 of the lower ones were converged saddles that lead to the products, and those were at most 0.5 eV lower.", "As a test of the program alone, VASP made r²SCAN+rVV10 single points on the same structures for 1099 steps of smaller fragments without spin. Its barriers differed from our DFT code's by a mean 0.004 eV (0.6% of their mean size), and by at most 0.03."], "outcome": "The top is a saddle that was converged on DFT's forces, with a negative curvature along its mode. DFT relaxations from its two sides gave the structures before and after it. Those could stop at 0.05 eV/Å, so either may be a shelf and no true minimum.", "top_above_the_reactants_eV": {"rev-vdW-DF2": 0.08, "r²SCAN+rVV10": 0.1, "optB88-vdW": 0.08, "RPBE": 0.09, "range": "0.02 eV, of values near zero (0.02 eV without RPBE)"}, "top_above_the_free_molecule_eV": {"rev-vdW-DF2": -1.36, "r²SCAN+rVV10": -1.62, "optB88-vdW": -1.28, "RPBE": -0.45, "range": "1.17 eV, 99% of their mean size (0.34 eV without RPBE)", "signs": "agree"}, "reaction_energy_eV": {"rev-vdW-DF2": -0.43, "r²SCAN+rVV10": -0.52, "optB88-vdW": -0.43, "RPBE": -0.43, "range": "0.09 eV, 20% of their mean size (0.09 eV without RPBE)", "signs": "agree"}, "rates": {"about": "By transition-state theory, at kT/h over the highest in free energy of the top and the two sides, with no tunnelling, diffusion or count of equivalent paths. Where two fragments meet, a constant is per site, and is to be multiplied by both coverages. The adsorbate's atoms vibrate harmonically on a rigid slab, with imaginary modes and those under 50 cm⁻¹ raised to that, which understates the entropy of what is loosely bound.", "°C": [200, 300, 400], "forward": {"rev-vdW-DF2_zero_point_change_to_the_top_eV": 0.0, "rev-vdW-DF2_prefactor_over_the_top_at_300_°C_per_s": "2.5e+12", "log10_rate_constant_per_s": {"rev-vdW-DF2": [11.5, 11.7, 11.8], "r²SCAN+rVV10": [11.3, 11.5, 11.7], "optB88-vdW": [11.6, 11.7, 11.8], "RPBE": [11.5, 11.6, 11.7], "range": [0.3, 0.2, 0.1], "range_without_RPBE": [0.3, 0.2, 0.1]}}, "backward": {"rev-vdW-DF2_zero_point_change_to_the_top_eV": -0.01, "rev-vdW-DF2_prefactor_over_the_top_at_300_°C_per_s": "2.8e+12", "log10_rate_constant_per_s": {"rev-vdW-DF2": [7.1, 8.0, 8.7], "r²SCAN+rVV10": [5.9, 7.1, 7.9], "optB88-vdW": [7.2, 8.1, 8.8], "RPBE": [7.0, 8.0, 8.6], "range": [1.3, 1.0, 0.9], "range_without_RPBE": [1.3, 1.0, 0.9]}}, "from_the_gas": {"about": "Of an ideal gas that is trapped at every collision, and then either leaves or takes this step, on 15 sites a nm².", "collisions_per_site_and_s_at_10_Pa": [6400.0, 5800.0, 5400.0], "log10_chance_per_collision": {"rev-vdW-DF2": [0.0, 0.0, 0.0], "r²SCAN+rVV10": [0.0, 0.0, 0.0], "optB88-vdW": [0.0, 0.0, 0.0], "RPBE": [-0.2, -0.6, -1.0], "range": [0.2, 0.6, 1.0], "range_without_RPBE": [0.0, 0.0, 0.0]}}}, "in_rev-vdW-DF2": {"apart": {"SiH3I*": "Si to 1 Co and 1 Si; H to 1 Co; I to 1 Co and 1 Si", "I*": "I to 1 Co and 1 Si", "SiH3*": "Si to 1 Co and 1 Si; H to 1 Co"}, "along_the_path": {"before": {"eV_against_the_top_on_the_structures_mesh": -0.05, "parting_Si1–I5_Å": 2.89, "bonded": "Si to 1 Co and 1 Si; H to 1 Co; I to 1 Co and 1 Si"}, "top": {"eV_against_the_top_on_the_structures_mesh": 0.0, "parting_Si1–I5_Å": 3.18, "bonded": "Si to 1 Co and 1 Si; H to 1 Co; I to 1 Co and 1 Si"}, "after": {"eV_against_the_top_on_the_structures_mesh": -0.48, "parting_Si1–I5_Å": 5.58, "bonded": "Si to 1 Co and 1 Si; H to 1 Co; I to 1 Co and 1 Si"}}, "at_the_top": {"bonds_to_the_slab_Å": {"Si1–Co(s)": [2.24], "Si1–Si(s)": [2.6], "H3–Co(s)": [1.6], "I5–Co(s)": [2.66], "I5–Si(s)": [2.73]}, "own_bonds_Å": {"Si1–H2": 1.5, "Si1–H3": 1.69, "Si1–H4": 1.49}, "bader_charge_e": -0.19, "bader_charges_e": {"Si1": 1.82, "H2": -0.63, "H3": -0.45, "H4": -0.64, "I5": -0.28}, "work_function_eV": {"clean": 5.09, "with_it": 4.85}, "d_band_centre_of_the_bonded_atoms_when_clean_eV": -1.17, "largest_move_of_a_slab_atom_Å": 0.2, "wavenumbers_cm-1": "38i 49 73 103 144 288 396 464 583 683 913 1086 1569 2124 2140", "structure_Å": "Si1 0.00 0.00 2.10; H2 0.08 -1.18 3.02; H3 -1.64 -0.05 1.68; H4 0.10 1.24 2.93; I5 3.09 0.74 2.33; Co(s) -1.14 0.12 0.17; Si(s) 0.75 -1.32 0.00; Co(s) 3.93 1.89 0.08; Si(s) 3.51 -0.41 -0.11"}}, "doubts": ["Some of these results are doubtful; see the notes after them."], "notes_on_the_results": {"doubts": ["On PET-MAD the molecule broke as it landed in 26 of 40 tries, so it probably also has a faster way to split than this one."]}, "run_times": ["a search for a fragment's poses with the learned potential PET-MAD (95 atoms): 465 s on 16 vCPUs (Intel Xeon).", "a search for a step's saddles with the learned potential PET-MAD, 2 runs (95 atoms): 1,195 to 2,510 s each on 16 vCPUs (AMD EPYC, Intel Xeon).", "rev-vdW-DF2 search for a saddle and its ends in our DFT code, with the learned potential PET-MAD choosing the steps, 4 runs (95 atoms): 435 to 1,525 s each on 16 vCPUs (AMD EPYC, Intel Xeon).", "rev-vdW-DF2 relaxation of a slab in our DFT code (90 atoms): 25 s on 16 vCPUs (AMD EPYC).", "rev-vdW-DF2 single point on a slab in our DFT code, with a search for lower electronic states, 3 runs (90 to 95 atoms): 59 to 556 s each on 16 vCPUs (AMD EPYC, Intel Xeon).", "r²SCAN+rVV10 single point on a slab in our DFT code, with a search for lower electronic states, 2 runs (90 to 95 atoms): 132 to 147 s each on 16 vCPUs (AMD EPYC).", "optB88-vdW single point on a slab in our DFT code, with a search for lower electronic states, 2 runs (90 to 95 atoms): 102 to 154 s each on 16 vCPUs (Intel Xeon).", "RPBE single point on a slab in our DFT code, with a search for lower electronic states, 2 runs (90 to 95 atoms): 38 to 77 s each on 16 vCPUs (AMD EPYC, Intel Xeon).", "searches for saddles and their ends with a learned potential, and not DFT (95 atoms): 25 s on one shared H100.", "rev-vdW-DF2 relaxation of a held top in our DFT code, with the learned potential PET-MAD choosing the steps (95 atoms): 242 s on 16 vCPUs (AMD EPYC).", "rev-vdW-DF2 force constants of an adsorbate by finite differences in our DFT code (95 atoms): 712 s on 16 vCPUs (Intel Xeon)."]}